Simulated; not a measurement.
{"material": "amorphous Ge₂₃Sb₁₁Se₅₃S₁₃", "family": "infrared chalcogenide glasses", "design": {"base": "Se", "second": "Sb", "second_percent": 11, "third": "Ge", "third_percent": 23, "fourth": "S", "fourth_percent": 13}, "nominal_atomic_percent": {"Ge": 23.0, "S": 13.0, "Sb": 11.0, "Se": 53.0}, "method": "One cell of this glass, which learned potentials quenched from the melt and DFT then relaxed. One cell's values scatter about the glass's. The melts were cooled under a load, which was chosen to bring six trial glasses near their measured densities. So fast a quench leaves more disorder than a real glass has, and the composition may really crystallise or unmix. VASP then calculated the cells in r²SCAN+rVV10 at one k-point, without spin. A cell counts as relaxed if no force is over 0.15 eV/Å. A learned potential proposes how the ions follow a strain or a field, and directions in which it slides are pinned. That can leave one cell's modulus a fifth too high. The moduli are Voigt's averages, an upper bound. Neighbours are counted within 0.4 Å of the sum of their covalent radii but not across four-membered rings, and their means are over the atoms. The mean bond length averages each kind of bond's median. The formation energy is from the elements' crystals and molecules, whose runs had their own cutoff and k-meshes, with no correction. The electrons' responses are plain r²SCAN's. The spectrum is of independent electrons on a finer mesh, with the empty bands raised by HSE06's shift. Tauc's line is fitted where α is 100,000 to 400,000 per cm. The index is at 1550 nm, from that spectrum alone. The index leaves out the defects' absorption, below the Tauc gap or under 0.25 eV in r²SCAN. A nearly gapless cell's index can be a fifth from the others'.", "check_against_measurements": {"summary": "Against measurements on chalcogenide films and glasses, this method's mean error, and its root-mean-square error in a change, were: density 3% low and 4% (32 cases, and 1 with no value); Young's modulus 14% low and 20% (32 cases); index 7% high and 11% (18 cases); dielectric constant κ 4% high and 24% (8 cases, and 2 with no value); Tauc gap 22% low and 29% (27 cases). Over amorphous materials of all sorts, they were 1% high and 2% for 50 bond lengths, and 1% high and 13% for 53 coordination numbers. Between like materials the Tauc gap did no better than predicting no change. There were too few cases to judge dielectric constant κ. No formation energy or thermal conductivity was compared.", "properties": {"density": {"bar": "met", "least_change_taken_as_resolved": "10%"}, "Young's modulus": {"bar": "missed, with an error in a change of 20%, against a bar of 13% and 44% for predicting no change", "least_change_taken_as_resolved": "22%"}, "refractive index": {"bar": "missed, with an error in a change of 11%, against a bar of 3.5% and 22% for predicting no change", "least_change_taken_as_resolved": "13%"}, "mean bond length": {"bar": "missed, with an error in a change of 2.7% among films, against a bar of 2% and 22% for predicting no change", "least_change_taken_as_resolved": "4%"}, "mean coordination number": {"bar": "missed, with an error in a change of 13% (15% among films), against a bar of 10% and 69% for predicting no change", "least_change_taken_as_resolved": "17%"}}, "failed": {"Tauc gap, between like materials": "an error in a change of 29%, against a bar of 9% and 24% for predicting no change"}}, "atoms_in_the_cell": {"Ge": 23, "S": 13, "Sb": 10, "Se": 52}, "density_g_per_cm3": 4.229, "youngs_modulus_gpa": 16.045, "mean_coordination": 2.571, "mean_bond_length_angstrom": 2.408, "formation_energy_ev_per_atom": -0.212, "bulk_modulus_gpa": 12.792, "shear_modulus_gpa": 6.214, "failures": [], "structure_from_the_learned_potential": {"cubic_cell_side_angstrom": 14.231, "positions_angstrom": {"Ge": [[0.137, 5.785, 9.893], [5.396, 10.85, 3.444], [9.112, 8.806, 12.689], [11.884, 10.839, 5.578], [12.658, 3.901, 1.963], [6.555, 6.385, 6.363], [6.129, 6.187, 12.708], [11.457, 10.299, 13.932], [9.152, 13.222, 5.142], [6.547, 8.85, 10.638], [2.948, 1.287, 9.398], [2.288, 6.879, 12.409], [10.756, 0.505, 12.427], [5.274, 3.413, 4.872], [5.032, 11.449, 11.164], [13.825, 11.549, 1.23], [2.483, 2.191, 5.885], [12.543, 0.802, 1.573], [4.415, 8.159, 5.234], [12.417, 0.011, 9.909], [3.434, 0.131, 12.607], [8.7, 3.734, 12.781], [0.004, 11.906, 7.936]], "S": [[8.758, 8.952, 10.497], [8.005, 12.919, 3.202], [4.433, 12.837, 3.464], [2.093, 1.492, 11.459], [5.08, 10.254, 5.57], [7.601, 10.931, 2.955], [13.974, 13.513, 2.314], [6.462, 3.985, 12.778], [13.709, 10.061, 4.561], [1.046, 1.663, 4.271], [5.975, 6.694, 10.556], [2.855, 8.002, 10.583], [0.413, 13.152, 6.151]], "Sb": [[1.858, 3.413, 2.744], [5.377, 13.706, 1.351], [9.265, 0.391, 8.09], [0.846, 9.41, 10.92], [2.363, 8.614, 1.897], [11.655, 7.161, 4.581], [5.845, 0.317, 8.321], [1.589, 11.132, 5.276], [13.878, 4.879, 6.784], [10.202, 6.328, 8.049]], "Se": [[2.184, 8.047, 4.509], [2.989, 12.069, 12.175], [12.671, 1.626, 11.652], [4.964, 2.507, 9.322], [7.765, 7.314, 14.026], [3.121, 0.635, 0.663], [1.258, 2.028, 7.898], [6.1, 6.939, 4.084], [5.678, 3.552, 2.522], [3.064, 4.466, 5.133], [6.858, 4.045, 6.516], [13.244, 11.699, 13.154], [10.179, 9.267, 5.166], [6.569, 13.345, 10.871], [8.794, 1.274, 5.66], [1.086, 4.913, 11.894], [10.664, 12.917, 10.86], [4.045, 6.341, 13.929], [4.644, 1.184, 5.542], [10.636, 14.116, 0.483], [1.702, 10.272, 7.786], [9.927, 5.166, 11.35], [5.381, 10.282, 9.132], [4.505, 7.108, 7.33], [13.241, 7.844, 10.002], [12.079, 10.961, 7.944], [13.937, 2.476, 0.504], [9.207, 10.972, 13.677], [0.807, 8.452, 13.388], [11.723, 2.195, 3.332], [8.612, 12.203, 7.204], [10.303, 5.206, 5.709], [12.147, 10.071, 1.945], [8.746, 1.581, 11.787], [5.912, 9.887, 12.687], [9.328, 3.735, 0.852], [4.871, 9.248, 1.773], [0.266, 13.113, 9.939], [1.701, 5.77, 8.134], [5.765, 0.628, 12.476], [11.059, 5.33, 0.942], [8.043, 7.742, 7.503], [12.704, 4.315, 9.069], [11.413, 12.945, 4.582], [1.855, 11.161, 1.788], [11.367, 8.181, 12.899], [6.812, 1.534, 2.21], [0.039, 5.29, 3.001], [3.56, 13.374, 8.552], [11.825, 0.769, 7.762], [9.016, 4.336, 9.288], [13.316, 7.38, 6.515]]}}, "structure_relaxed_by_dft": {"cubic_cell_side_angstrom": 14.277, "positions_angstrom": {"Ge": [[14.258, 5.819, 10.013], [5.486, 10.825, 3.462], [9.13, 8.641, 12.821], [12.027, 10.918, 5.643], [12.53, 3.841, 2.048], [6.603, 6.307, 6.682], [6.119, 6.063, 12.731], [11.491, 10.193, 14.015], [9.243, 13.306, 5.189], [6.541, 8.781, 10.743], [2.927, 1.636, 9.395], [2.284, 6.851, 12.451], [10.774, 0.459, 12.435], [5.395, 3.737, 4.534], [5.195, 11.466, 11.272], [13.9, 11.534, 1.182], [2.486, 2.261, 5.819], [12.521, 0.742, 1.497], [4.467, 8.043, 5.296], [12.47, 14.258, 9.92], [3.506, 0.144, 12.492], [8.853, 3.796, 12.8], [0.177, 12.033, 7.944]], "S": [[8.772, 8.796, 10.633], [8.026, 13.001, 3.276], [4.458, 12.781, 3.369], [2.204, 1.703, 11.521], [5.153, 10.159, 5.578], [7.706, 11.01, 3.006], [14.063, 13.553, 2.161], [6.571, 3.901, 12.695], [13.824, 10.063, 4.628], [1.192, 1.613, 4.124], [5.911, 6.641, 10.597], [2.841, 7.926, 10.589], [0.559, 13.186, 6.085]], "Sb": [[1.803, 3.575, 2.767], [5.354, 13.657, 1.191], [9.279, 0.471, 8.145], [0.894, 9.423, 10.961], [2.46, 8.635, 1.893], [11.77, 7.292, 4.662], [5.794, 1.347, 7.866], [1.704, 11.125, 5.296], [13.823, 4.826, 6.873], [10.174, 6.416, 8.163]], "Se": [[2.251, 7.993, 4.499], [3.037, 12.153, 11.959], [12.757, 1.521, 11.727], [4.554, 3.304, 8.965], [7.638, 7.272, 14.122], [3.098, 0.501, 0.535], [1.176, 1.931, 7.762], [6.152, 6.652, 4.298], [5.083, 3.321, 2.089], [2.904, 4.547, 5.055], [7.374, 4.093, 7.023], [13.256, 11.611, 13.165], [10.286, 9.363, 5.392], [6.814, 13.191, 11.127], [8.933, 1.334, 5.672], [0.892, 4.967, 12.041], [10.715, 12.915, 10.85], [4.009, 6.107, 13.933], [4.606, 1.222, 5.464], [10.62, 14.056, 0.431], [1.901, 10.416, 7.84], [10.124, 5.247, 11.588], [5.541, 10.291, 9.225], [4.452, 7.05, 7.438], [13.254, 7.957, 10.074], [12.296, 11.062, 7.995], [13.73, 2.523, 0.428], [9.224, 10.843, 13.76], [0.91, 8.517, 13.447], [11.723, 2.014, 3.35], [8.621, 12.323, 7.239], [10.417, 5.36, 5.77], [12.215, 10.102, 1.986], [8.841, 1.62, 11.759], [5.814, 9.765, 12.79], [9.219, 3.599, 0.892], [5.0, 9.134, 1.859], [0.343, 13.277, 9.94], [1.594, 5.653, 8.304], [5.834, 0.618, 12.413], [10.829, 5.264, 1.232], [8.065, 7.904, 7.5], [12.574, 4.382, 9.164], [11.513, 12.993, 4.603], [1.9, 11.176, 1.788], [11.371, 8.0, 13.129], [6.596, 1.531, 2.119], [14.063, 5.261, 3.149], [4.021, 13.92, 8.822], [11.842, 0.769, 7.792], [8.69, 4.519, 9.147], [13.511, 7.37, 6.557]]}}, "run_times": ["melt and quench on a learned NEP in LAMMPS, and an anneal on PET-MAD-S 1.6, 6 runs (98 to 102 atoms): 1,105 to 1,168 s each on 4 vCPUs (AMD EPYC).", "r²SCAN+rVV10 relaxation in VASP, 6 runs (98 to 102 atoms): 427 to 1,796 s each on 16 vCPUs (AMD EPYC, Intel Xeon).", "r²SCAN response to a field in VASP, 4 runs (98 to 102 atoms): 1,009 to 3,804 s each on 16 vCPUs (AMD EPYC, Intel Xeon).", "r²SCAN+rVV10 force constants in VASP, 4 runs (98 to 102 atoms): 586 to 1,095 s each on 16 vCPUs (AMD EPYC).", "r²SCAN+rVV10 elastic constants in VASP, 6 runs (98 to 102 atoms): 1,017 to 1,761 s each on 16 vCPUs (AMD EPYC, Intel Xeon).", "HSE06 levels in VASP, 4 runs (98 to 102 atoms): 176 to 286 s each on 16 vCPUs (AMD EPYC, Intel Xeon).", "r²SCAN optical spectrum in VASP, 4 runs (98 to 102 atoms): 493 to 1,048 s each on 16 vCPUs (AMD EPYC, Intel Xeon)."]}